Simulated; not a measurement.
{"formula": "Sr2CaMoO6", "space_group": "C2/m", "property": "refractive index and optical absorption", "method": {"name": "r²SCAN by independent particles, moved to HSE06's gap, without excitons, local fields, phonons or spin–orbit coupling", "program": "dft", "known_error": "In our tests on 54 crystals with direct gaps over 1.2 eV, it missed the refractive index measured below the gap by 3% on average, while Abbe numbers were about a quarter too high, and absorption near the edge was often only half the measured."}, "notes": ["The onsets share the error of HSE06's gap. In our tests on 25 oxides of early transition metals to which it gave 2 to 4 eV, HSE06 missed the measured gap, mostly an edge of absorption, by 0.4 eV on average, and was usually too wide.", "Coordinates of k are in the reciprocal axes of the conventional cell.", "The remaining notes are on the crystal's structure and ground state.", "The gap in r²SCAN is typically 20 to 30% too narrow, by our tests."], "values": {"refractive_index_at_long_wavelengths": 2.11, "electronic_permittivity": 4.44, "refractive_index_at_589_nm": 2.19, "refractive_index_at_589_nm_by_polarisation": {"along b": 2.18, "at 21° from c": 2.19, "at 55° from a": 2.21}, "birefringence_at_long_wavelengths": 0.022, "birefringence_at_589_nm": 0.027, "abbe_number": 18, "onset_of_direct_absorption_at_1_per_μm_eV": 4.0, "onset_above_band_gap_eV": 0.32, "onset_of_direct_absorption_at_10_per_μm_eV": 4.15, "direct_absorption_at_589_nm_per_μm": 0, "efficiency_of_an_ideal_solar_cell_0.5_μm_thick_by_direct_absorption_percent": 0.1}, "structure": {"cell": {"a": 9.947, "b": 5.778, "c": 5.852, "beta": 124.75}, "sites": [["Sr", "4i", 0.2472, 0, 0.734], ["Ca", "2a", 0, 0, 0], ["Mo", "2d", 0, 0.5, 0.5], ["O", "4i", 0.2755, 0, 0.1862], ["O", "8j", 0.0505, 0.2669, 0.3255]], "relaxed_in": "r²SCAN", "starting_structure": "a calculated one from the Open Quantum Materials Database"}, "ground_state": {"method": "r²SCAN", "program": "dft", "energy_above_hull_meV_per_atom": 10, "magnetic_order": "none"}, "notes_on_the_results": {"notes": ["Every transition is moved up by 0.99 eV, which makes the least direct gap 3.71 eV, as in HSE06. The band gap in HSE06 is 3.68 eV, and without phonons nothing is absorbed between the two.", "The transition across r²SCAN's least direct gap, at the zone-boundary point k = (1, 0, 0), is forbidden or nearly so: its Kane energy 2|p|²/m is under 0.01 eV. The first transition at that point whose mean Kane energy is 1 eV or more lies 1.66 eV higher.", "Some polarisation reaches 1 per μm at 3.97 eV, and at 4.06 eV all of them do, a spread of 0.09 eV. The first polarisation lies along b and the last perpendicular to the ab plane, 90° apart.", "Up to 11 eV, the mean ε₂, smoothed by 0.1 eV, has peaks of 7.4 at 5.0 eV, 7.2 at 9.2 eV and 5.7 at 10.2 eV.", "The remaining notes are on the crystal's structure and ground state.", "The crystal's relaxation began in space group P-1 with 10 atoms in the primitive cell, and ended within 0.03 Å of the higher symmetry of space group C2/m.", "The crystal lies 10 meV per atom above another structure of this formula, a measured one (COD 1536764) in space group P2_1/c."]}, "run_times": {"this_property": ["HSE06 single point with band energies (10 atoms, 4×4×4 k-mesh, bands at 2 k-points): 21 s on 16 vCPUs (Intel Xeon).", "r²SCAN single point with independent-particle optics (10 atoms, 5×5×5 k-mesh, 91 bands, k·p interpolation between the k-points): 81 s on 4 vCPUs (Intel Xeon).", "r²SCAN single point with independent-particle optics (10 atoms, 5×5×5 k-mesh, 1 k-point for the optics, 37 empty bands): 34 s on 4 vCPUs (Intel Xeon).", "Together these used 13 vCPU-minutes."]}}